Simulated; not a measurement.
{"formula": "Mn3Ga2O8", "space_group": "C2/m", "property": "magnetic ground state among collinear orders", "method": {"name": "r²SCAN+U (U = 1.7 eV on Mn)", "program": "dft", "known_error": "On oxides and halides with a U in our tests, it told rightly whether a magnet has a net moment or is an antiferromagnet in 158 of 184, missed measured ordered moments by 0.3 μB on average, and gave an order to 10 of 11 that really have none. Its competing phases and elements may have used one too. Put on one zero, their energies agreed within 0.13 meV per atom in nine of ten, but about one magnetic run in fifty ended in another state."}, "notes": ["The moments are spins alone, and a site's is that within a sphere whose radius is about 0.4 of its atom's shortest bond.", "A label such as Mn1 counts that element's sites, in the structure's order.", "In our tests on oxides, the gap in r²SCAN with a U missed measured ones by 0.5 eV on average, and was about as often too wide as too narrow."], "caution": "Some of these results are doubtful; see the notes after them.", "structure": {"cell": {"a": 9.516, "b": 5.592, "c": 5.311, "beta": 92.54}, "sites": [["Mn", "2a", 0, 0, 0], ["Mn", "4h", 0, 0.2524, 0.5], ["Ga", "4i", 0.2942, 0, 0.9292], ["O", "4i", 0.0907, 0, 0.325], ["O", "4i", 0.3928, 0, 0.6389], ["O", "8j", 0.1319, 0.2274, 0.882]], "relaxed_in": "r²SCAN+U (U = 1.7 eV on Mn)", "starting_structure": "a calculated one from the Alexandria database"}, "values": {"magnetic_order": "antiferromagnetic", "kind_of_order_is_decided_in_this_method": true, "net_moment_μB_per_formula_unit": 0.0, "site_moments_μB": {"Mn1": [2.68, -2.68], "Mn2": [3.29, -3.29], "O1": [0.04, -0.04]}, "list_of_orders": [{"order": "the ground state's order (spins opposed in all of the Mn2–Mn2 pairs at 2.79 Å, none at 2.81 Å, half at 4.75 Å and none of the Mn1–Mn1 pairs at 5.31 Å)", "energy_meV_per_magnetic_atom": -16.2}, {"order": "spins opposed in all of the Mn2–Mn2 pairs at 2.79 Å, all at 2.81 Å, all at 4.75 Å and all of the Mn1–Mn1 pairs at 5.31 Å", "energy_meV_per_magnetic_atom": -7.6}, {"order": "spins opposed in all of the Mn2–Mn2 pairs at 2.79 Å, all at 2.81 Å, none at 4.75 Å and all of the Mn1–Mn1 pairs at 5.31 Å", "energy_meV_per_magnetic_atom": -7.4}, {"order": "parallel spins", "energy_meV_per_magnetic_atom": 0}]}, "ground_state": {"method": "r²SCAN+U", "program": "dft", "energy_above_hull_meV_per_atom": 12}, "notes_on_the_results": {"notes": ["By their coarse meshes of k-points, the list's energies can be several meV off.", "Spins are opposed in all of the Mn2–Mn2 pairs at 2.77 Å and in none at 2.82 Å. The spins form (110) layers 1.2 to 2.4 Å apart, three up and three down.", "This is the lowest state found from 13 collinear starts. The list's distances and energies, per Mn, are from rougher runs with fewer k-points, on the structure relaxed from parallel spins. With the two compared states relaxed and with the full k-points, this state lies 16.9 meV per Mn below parallel spins. The list leaves out further states, from −6.9 up.", "The electrons with a U may settle in several states, and this is the lowest that a search found in this cell."]}}